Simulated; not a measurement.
{"formula": "C5H6ClCrNO3", "space_group": "Cc", "property": "relaxed structure and formation energy", "method": {"name": "r²SCAN+rVV10", "program": "dft", "known_error": "On molecular and organic crystals with hydrogen in our tests, none with a Hubbard U, it put 14 formation energies 0.1 eV per atom below their measured enthalpies, and made volumes 5% too small, on average. Its competing phases and elements may have used any of our builds. Put on one zero, their energies agreed within 0.13 meV per atom in nine of ten, but about one magnetic run in fifty ended in another state."}, "notes": ["The hull is built from a list of measured and predicted phases of these elements, in the same method. Most of those were relaxed by a learned potential and then loosely by DFT, which in a few left the potential's cell as it was.", "In our tests the cohesive energies of 22 transition metals missed by 0.4 eV per atom on average, and a compound carries its elements' errors in proportion.", "The formation energy leaves out zero-point energy, which matters with so much hydrogen, and in our tests those of compounds rich in N–H bonds lay 0.06 to 0.19 eV per atom below their measured enthalpies.", "The cohesive energy is relative to free atoms, and not to free molecules.", "An organic compound can lie far above the hull and still keep, since its bonds change only over high barriers.", "The groups are judged by their atoms' distances, and leave out bonds to metals.", "A label such as H1 counts that element's sites, in the structure's order.", "Our list of phases has no other structure of this formula, so none was compared.", "In a crystal of molecules, the gap in r²SCAN+rVV10 was typically 35 to 45% narrower than by G₀W₀ in our tests."], "values": {"formation_energy_eV_per_atom": -0.535, "energy_above_hull_meV_per_atom": 337, "cohesive_energy_eV_per_atom": 4.71, "band_gap_eV": 3.27, "gap_is_direct": true, "least_direct_gap_eV": 3.27, "density_g_per_cm3": 1.85, "volume_Å3_per_atom": 11.39, "magnetic_order": "none", "covalent_groups_of_non_metals_per_formula_unit": {"C5H6N": 1}, "dimensions_of_bonding": 0, "is_polar": true, "nearest_neighbours_Å": {"N–H": 1.03, "H–C": 1.08, "Cr–O": 1.59, "Cr–Cl": 2.17}, "neighbours": {"N": "1 H at 1.03 Å and 2 C at 1.34 Å (C–N–C 123°)", "H1": "1 N at 1.03 Å, facing 1 O at 1.78 Å (N–H···O 167°)", "H2, H3, H4, H5 and H6": "1 C at 1.08 Å", "Cr": "3 O (2 at 1.59 and 1 at 1.61 Å) and 1 Cl at 2.17 Å [CrO₃Cl tetrahedron]", "C1 and C4": "1 H at 1.08 Å, 1 N at 1.34 Å and 1 C at 1.38 Å (N–C–C 119 to 120°)", "C2, C3 and C5": "1 H at 1.08 Å and 2 C at 1.38 to 1.39 Å (C–C–C 119 to 120°)", "O1, O2 and O3": "1 Cr at 1.59 to 1.61 Å", "Cl": "1 Cr at 2.17 Å"}, "lowest_mixture_of_other_formulas": [{"formula": "NH4Cl", "space_group": "P-43m", "share_of_atoms": 0.353, "formation_energy_eV_per_atom": -0.706, "structure_is_from": "the Materials Project"}, {"formula": "C", "share_of_atoms": 0.279}, {"formula": "Cr(OH)3", "space_group": "R-3", "share_of_atoms": 0.206, "formation_energy_eV_per_atom": -1.597, "structure_is_by_analogy": true}, {"formula": "CrO(OH)", "space_group": "Pmn2_1", "share_of_atoms": 0.118, "formation_energy_eV_per_atom": -1.982, "structure_is_from": "the Materials Project"}, {"formula": "CO2", "space_group": "Pa-3", "share_of_atoms": 0.044, "formation_energy_eV_per_atom": -1.384, "structure_is_from": "the Materials Project"}], "energy_above_that_mixture_meV_per_atom": 337}, "measured": ["Measured at 120 K: a = 7.354 Å, b = 8.498 Å, c = 12.971 Å and β = 95.48° (Małuszyńska et al., Acta Crystallographica B, 2012; COD 2105072). The relaxed volume is 4.0% smaller. In the measured cell, the relaxed fractional coordinates put every atom but H within 0.07 Å of its measured place, and every H within 0.37 Å. A measured place of H is often rough, above all where it was found with X-rays, which hardly see H and put it too near the atom that it is bonded to.", "Measured: volume 11.87 Å³/atom (120 K, diffraction)."], "structure": {"cell": {"a": 7.136, "b": 8.403, "c": 12.977, "beta": 95.41}, "sites": [["N", "4a", 0.0031, 0.0949, -0.0003], ["H", "4a", 0.0582, 0.1647, 0.9442], ["H", "4a", 0.0669, 0.1126, 0.4245], ["H", "4a", 0.2915, 0.3557, 0.7155], ["H", "4a", 0.2942, 0.3468, 0.2055], ["H", "4a", 0.4322, 0.2014, 0.5756], ["H", "4a", 0.4314, 0.2155, 0.0562], ["Cr", "4a", 0.0184, 0.4871, 0.8641], ["C", "4a", 0.0048, 0.0638, 0.4905], ["C", "4a", 0.3504, 0.4172, 0.6526], ["C", "4a", 0.3522, 0.4175, 0.1462], ["C", "4a", 0.428, 0.3299, 0.5774], ["C", "4a", 0.4298, 0.3436, 0.0643], ["O", "4a", 0.132, 0.3211, 0.8652], ["O", "4a", 0.1586, 0.3655, 0.3611], ["O", "4a", 0.4011, -0.0015, 0.9626], ["Cl", "4a", 0.3234, 0.0057, 0.2257]], "relaxed_in": "r²SCAN+rVV10", "before_relaxation": {"source": "a measured one from the Crystallography Open Database", "space_group": "Cc", "cell": {"a": 7.354, "b": 8.498, "c": 12.971, "beta": 95.48}, "sites": [["N", "4a", 0, 0.0944, 0], ["H", "4a", 0.0473, 0.155, 0.9452], ["H", "4a", 0.0563, 0.099, 0.4382], ["H", "4a", 0.3283, 0.37, 0.7032], ["H", "4a", 0.3323, 0.365, 0.2002], ["H", "4a", 0.4483, 0.217, 0.5702], ["H", "4a", 0.4513, 0.235, 0.0552], ["Cr", "4a", 0.0131, 0.4895, 0.8644], ["C", "4a", 0.0031, 0.063, 0.4924], ["C", "4a", 0.3536, 0.418, 0.6525], ["C", "4a", 0.3569, 0.4211, 0.1471], ["C", "4a", 0.4263, 0.3319, 0.5774], ["C", "4a", 0.4314, 0.3474, 0.0661], ["O", "4a", 0.125, 0.3251, 0.865], ["O", "4a", 0.1474, 0.3632, 0.3604], ["O", "4a", 0.398, 0.0001, 0.9626], ["Cl", "4a", 0.322, 0.0054, 0.2256]]}}, "notes_on_the_results": {"notes": ["DFT reaches this structure both by itself and after a learned potential has taken the relaxation's first steps. No distortion of lower symmetry was looked for, except any that an order of spins or orbitals brings, so the crystal may be unstable against one.", "The strongest bonds, judged by their lengths, form separate C₅H₆N and CrClO₃ groups, and the shortest contact between those is H–O at 1.78 Å. Between atoms other than H it is N–O at 2.79 Å.", "The formation energy is relative to N₂ molecules, H₂ molecules, antiferromagnetic bcc Cr, graphite, O₂ molecules and Cl₂ molecules.", "The relaxed crystal is itself among the listed phases, and the Materials Project or the COD lists a sample in its space group.", "No moments survive from a start with parallel spins.", "The band gap is direct, at the zone-boundary point k = (0, 1, 0). The valence bands are as high at a point near k = (0, 0.29, 0), to within 0.01 eV. Here k is in the reciprocal axes of the conventional cell."]}, "run_times": {"relaxation_and_ground_state": ["The learned potential PET-OMat, first guess at the structure, which DFT may not use (34 atoms): 19 s on 4 vCPUs (AMD EPYC).", "r²SCAN+rVV10 single point, 2 runs (34 atoms, 24 k-points, spin-polarised): 13 to 15 s each on 16 vCPUs (AMD EPYC).", "r²SCAN+rVV10 relaxation, 4 runs (34 atoms): from 12 s (32 k-points, 2 steps) to 30 s (24 k-points, 12 steps) on 16 vCPUs (AMD EPYC), summing to 74 s.", "r²SCAN+rVV10 single point with band energies, 2 runs (34 atoms, 32 k-points): 15 s (bands at 25 k-points) and 19 s (bands at 79 k-points) on 16 vCPUs (AMD EPYC).", "Together these used 38 vCPU-minutes."]}}